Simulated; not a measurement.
{"step": "Mo((CH3)3CN)2(N(CH3)2)2* → Mo(CH3C(CH2)(CH3)N)((CH3)3CN)(N(CH3)2)2* + H*", "covered_by": "Si*, 20 in the cell, or 11.4 a nm²", "face": "Mo(110)", "about": "Part of a network of reactions for the thermal atomic layer deposition of Mo on itself. The slab was cut from the crystal at rev-vdW-DF2's lattice (a = 3.149 Å), and is 6.7 Å thick, with its lowest 50% of atoms held. In rev-vdW-DF2's tests of this slab with Cl, CO and an adatom, a finer k-mesh than the energies' moved an energy of adsorption by up to 0.03 eV (1.5%), a wider cell (where the site was the same) by 0.02 eV (0.8%), and more held layers by 0.02 eV (0.9%), where the percentages are of those energies' mean size. ", "method": "Plane-wave PAW DFT in our DFT code. rev-vdW-DF2 made the structures and vibrations, from starts that learned potentials proposed, and r²SCAN+rVV10, optB88-vdW and RPBE are single points on those structures. optB88-vdW is close kin to rev-vdW-DF2, so their agreement shows little. RPBE has no dispersion, so it binds large fragments too weakly, to the slab and to each other. A star marks what is adsorbed. Energies are electronic, with no zero-point energy unless they say so. PET-MAD ran with D3 dispersion. The slab is Mo100, with its lowest 50 atoms held, in a cell of 1.75 nm² by 27.5 Å, with a dipole correction. Its k-mesh is 2×2 shifted for structures and 3×3 for energies, which are extrapolated from a Gaussian smearing of 0.2 eV. Each energy had a search for lower electronic states. rev-vdW-DF2's also tested for a magnet, and the other methods have spin only where it found one. In a bond or a structure the slab's atoms are marked (s) and the layer's (l), and z is from the slab's highest atom under the layer alone. Atoms count as bonded within 1.22 times the sum of their covalent radii plus 0.1 Å, and hollows of different stacking aren't told apart. Wavenumbers are with the slab held still, so by the reduced mass the stretch of a bond to one of its atoms is too low, by up to about half where that atom is much the lighter. The layer is held still too, so the stretch of a heavy atom's bond to one of its light atoms can be several times too low. The layer serves as the surface. Its atoms stay near their places in the lowest arrangement found in which all touch the slab, and none of the slab's moves by over about 1.8 Å. Each energy is taken against that layer alone. Whatever the equation names is added to the whole layer. Whether such a layer would form, or last at a process's temperature, isn't tested here. Each reactant and product is at its lowest found, in a cell of its own with the whole layer.", "the_layer_alone_in_rev-vdW-DF2": {"copies_by_their_bonds": {"Si to 3 Mo": 12, "Si to 4 Mo": 8}, "contacts_of_bonding_length_between_copies": {"Si–Si": 28}}, "search": "The learned potential PET-MAD began 18 scans and 40 guesses with the bonds half made, and refined the lowest. DFT tried 2 of its lowest paths, and a lower one may exist. Moves between sites are taken to be faster than the step.", "known_errors": ["Against 15 barriers of small molecules on Ru, Rh, Ir and NiAl, derived from measurements (three are those of functionals that match molecular beams, one of them RPBE), the mean absolute error was 0.41 eV (46% of the mean size) in rev-vdW-DF2, 0.50 (55%) in r²SCAN+rVV10, 0.35 (39%) in optB88-vdW and 0.16 (18%) in RPBE. On average rev-vdW-DF2 put the 7 from the gas 0.56 eV (77%) too low, the 5 splittings on the surface 0.29 eV (31%) too low and the 3 recombinations 0.28 eV (22%) too high. In rev-vdW-DF2, 29 differences between them of over 0.2 eV (0.87 on average) were 58% off, and 86% had the right sign. So rev-vdW-DF2 missed our pass mark (0.2 eV and 25%, with differences under 50% off and 85% right in sign). RPBE met it. Trends between faces are barely tested. No measured case had a halogen, a precursor or a large ligand, or was on Mo or a silicide.", "In all 26 whole reactions that were checked against tabulated enthalpies (of metal halides, carbonyls and RuO₄), all four methods put the way from the gaseous precursor to the film too far uphill, by a mean 1.6 to 1.9 eV a molecule (47% to 57% of the mean size). Their spread doesn't show this error, and how it's shared among the steps is unknown.", "That check is of clean faces. Among spectators only two values were checked, water's binding among O on Ru and CO's barrier to burning among O on Rh (with 0.44 of a layer, against the measured 0.5), and the mean absolute error was 0.18 eV (20% of the mean size) in rev-vdW-DF2, 0.33 (37%) in r²SCAN+rVV10, 0.18 (21%) in optB88-vdW and 0.27 (30%) in RPBE. These are too few for a pass.", "A lower arrangement may exist. A fragment that is no step's reactant has seldom had such a start.", "Of 161 random states and tops on covered faces, a search twice as long from another seed found one lower by over 0.1 eV for 29 (18%), by 1.12 eV at most, and only a higher one for 25. It found one for 1 of the 2 that had none.", "In 14 random cases with no spin in the narrower cells, VASP's r²SCAN+rVV10 gave the saddles' heights over their two ends within 0.008 eV of this program's on average (1.0% of their mean size), and 0.04 eV at worst."], "outcome": "The top is a saddle that was converged on DFT's forces, with a negative curvature along its mode. DFT relaxations from its two sides gave the structures before and after it. Those could stop at 0.05 eV/Å, so either may be a shelf and no true minimum.", "top_above_the_reactants_eV": {"covered": {"rev-vdW-DF2": 1.44, "r²SCAN+rVV10": 1.47, "optB88-vdW": 1.58, "RPBE": 1.55, "range": "0.14 eV, 9% of their mean size (0.14 eV without RPBE)"}, "clean": {"rev-vdW-DF2": 0.76, "r²SCAN+rVV10": 0.8, "optB88-vdW": 0.86, "RPBE": 0.95}}, "top_above_the_free_molecule_eV": {"covered": {"rev-vdW-DF2": -1.14, "r²SCAN+rVV10": -1.8, "optB88-vdW": -1.06, "RPBE": 2.57, "range": "4.37 eV, 266% of their mean size (0.74 eV without RPBE)", "signs": "differ, but only by RPBE's"}, "clean": {"rev-vdW-DF2": -3.92, "r²SCAN+rVV10": -4.48, "optB88-vdW": -3.82, "RPBE": 0.51}}, "rise_of_the_top_from_the_clean_face_eV": {"rev-vdW-DF2": 2.77, "r²SCAN+rVV10": 2.68, "optB88-vdW": 2.76, "RPBE": 2.06, "range": "0.71 eV, 28% of their mean size (0.09 eV without RPBE)", "signs": "agree"}, "rates": {"about": "By transition-state theory, at kT/h over the highest in free energy of the top and the two sides, with no tunnelling, diffusion or count of equivalent paths. Where two fragments meet, a constant is per site, and is to be multiplied by both coverages. The adsorbate's atoms vibrate harmonically on a rigid slab, with imaginary modes and those under 50 cm⁻¹ raised to that, which understates the entropy of what is loosely bound. They leave out the layer's own vibrations and the entropy of its arrangements. The products apart have no energy here, so no rise to them is counted.", "°C": [200, 300, 400], "forward": {"rev-vdW-DF2_zero_point_change_to_the_top_eV": -0.21, "rev-vdW-DF2_prefactor_over_the_top_at_300_°C_per_s": "3.9e+12", "log10_rate_constant_per_s": {"rev-vdW-DF2": [-0.6, 1.8, 3.4], "r²SCAN+rVV10": [-0.9, 1.5, 3.2], "optB88-vdW": [-2.0, 0.6, 2.4], "RPBE": [-1.8, 0.8, 2.6], "range": [1.4, 1.2, 1.0], "range_without_RPBE": [1.4, 1.2, 1.0]}}, "from_the_gas": {"about": "Of an ideal gas that is trapped at every collision, and then either leaves or takes this step, on 15 sites a nm².", "collisions_per_site_and_s_at_10_Pa": [4500.0, 4100.0, 3700.0], "log10_chance_per_collision": {"rev-vdW-DF2": [-0.1, -1.4, -2.9], "r²SCAN+rVV10": [0.0, 0.0, 0.0], "optB88-vdW": [-0.3, -2.1, -3.5], "RPBE": [-38.7, -34.0, -30.7], "range": [38.7, 34.0, 30.7], "range_without_RPBE": [0.3, 2.1, 3.5]}}}, "in_rev-vdW-DF2": {"apart": {"Mo((CH3)3CN)2(N(CH3)2)2*": "Mo to 4 Si; N to 1 Si (×3)"}, "along_the_path": {"before": {"eV_against_the_top_on_the_structures_mesh": -1.29, "parting_C25–H27_Å": 1.1, "bonded": "Mo to 4 Si; N to 1 Si (×3)"}, "top": {"eV_against_the_top_on_the_structures_mesh": 0.0, "parting_C25–H27_Å": 1.38, "bonded": "Mo to 4 Si; N to 1 Si (×3); C to 1 Si; H to 1 Si"}, "after": {"eV_against_the_top_on_the_structures_mesh": -1.84, "parting_C25–H27_Å": 3.1, "bonded": "Mo to 4 Si; N to 1 Si (×3); C to 1 Si; H to 1 Si"}}, "at_the_top": {"bonds_to_the_slab_Å": {"Mo1–Si(l)": [2.44, 2.74, 2.91, 3.08], "N15–Si(l)": [1.76], "C25–Si(l)": [2.16], "H27–Si(l)": [1.85], "N29–Si(l)": [1.75], "N34–Si(l)": [1.83]}, "own_bonds_Å": {"C2–C6": 1.53, "C6–C7": 1.54, "C6–C11": 1.53, "Mo1–N15": 2.01, "C6–N15": 1.51, "C16–C20": 1.54, "C20–C21": 1.54, "C20–C25": 1.55, "C25–H27": 1.38, "Mo1–N29": 2.02, "C20–N29": 1.49, "Mo1–N34": 2.52, "C30–N34": 1.47, "N34–C35": 1.48, "Mo1–N43": 1.99, "C39–N43": 1.46, "N43–C44": 1.45}, "bader_charge_e": -2.31, "bader_charges_e": {"Mo1": 1.39, "C2": 0.01, "C6": 0.33, "C7": 0.01, "C11": 0.01, "N15": -1.51, "C16": 0.01, "C20": 0.36, "C21": 0.03, "C25": -0.46, "N29": -1.52, "C30": 0.31, "N34": -1.37, "C35": 0.29, "C39": 0.31, "N43": -1.04, "C44": 0.34}, "work_function_eV": {"the_layer_alone": 5.12, "with_it": 3.7}, "wavenumbers_cm-1": "1284i 63 72 85 94 102 114 126 138 144 148 166 181 192 196 207 213 219 227 239 250 255 267 277 280 287 289 293 296 303 306 312 327 339 349 365 375 404 411 420 443 464 485 509 519 525 536 591 647 678 772 776 840 879 894 899 901 910 923 927 931 950 978 999 1006 1013 1020 1047 1050 1066 1090 1101 1106 1122 1126 1143 1145 1147 1192 1199 1203 1212 1216 1217 1335 1342 1345 1361 1370 1373 1375 1379 1393 1403 1406 1410 1414 1417 1418 1420 1423 1425 1427 1432 1438 1439 1444 1447 1451 1454 1455 1461 2692 2860 2867 2886 2906 2910 2916 2927 2936 2937 2940 2941 2951 2956 2968 2986 2993 2995 3001 3001 3016 3022 3023 3031 3046 3062 3076 3080 3087", "structure_Å": "Mo1 0.00 0.00 3.82; C2 -1.33 -1.33 6.30; H3 -1.86 -0.38 6.39; H4 -1.51 -1.90 7.23; H5 -0.24 -1.14 6.24; C6 -1.84 -2.14 5.10; C7 -1.19 -3.53 5.14; H8 -1.78 -4.27 4.59; H9 -1.11 -3.88 6.18; H10 -0.19 -3.52 4.69; C11 -3.35 -2.33 5.26; H12 -3.53 -2.90 6.19; H13 -3.77 -2.93 4.43; H14 -3.91 -1.39 5.32; N15 -1.46 -1.38 3.85; C16 2.27 -3.20 5.13; H17 1.95 -3.85 4.31; H18 1.47 -3.16 5.88; H19 3.15 -3.67 5.60; C20 2.62 -1.78 4.66; C21 2.79 -0.93 5.93; H22 3.22 0.06 5.70; H23 3.48 -1.44 6.62; H24 1.83 -0.79 6.45; C25 4.00 -1.78 3.95; H26 4.82 -2.20 4.56; H27 3.90 -2.96 3.24; H28 4.28 -0.70 3.86; N29 1.61 -1.22 3.73; C30 -3.10 1.31 4.62; H31 -3.43 0.28 4.47; H32 -3.95 1.98 4.38; H33 -2.85 1.47 5.68; N34 -1.94 1.61 3.77; C35 -1.62 3.05 3.95; H36 -0.69 3.31 3.42; H37 -2.43 3.68 3.56; H38 -1.50 3.27 5.02; C39 1.98 2.07 4.99; H40 2.64 1.63 4.23; H41 2.53 2.10 5.95; H42 1.77 3.11 4.68; N43 0.74 1.32 5.12; C44 0.07 1.74 6.34; H45 0.60 1.32 7.22; H46 0.09 2.84 6.45; H47 -0.97 1.40 6.38; Si(l) 1.46 -1.44 2.00; Si(l) -2.05 -1.65 2.21; Si(l) -1.91 1.20 1.99; Si(l) 0.64 1.38 1.91; Si(l) 4.28 -1.53 1.82; Si(l) 3.90 -4.45 2.13"}}, "notes": ["In RPBE the reactant lies above the free molecule at this structure, so barriers and rates from that state mean little there."], "doubts": ["Some of these results are doubtful; see the notes after them."], "notes_on_the_results": {"doubts": ["Mo((CH3)3CN)2(N(CH3)2)2* moves an atom of the slab or the layer by 0.78 Å, so it doesn't simply lie on the face as that was cut."]}, "run_times": ["a search for a fragment's layers with the learned potential PET-MAD (137 atoms): 3,176 s on 16 vCPUs (AMD EPYC).", "anneals by molecular dynamics, and relaxations with a learned potential, and not DFT (120 atoms): 84 s on one shared H100.", "relaxations with a learned potential, and not DFT (120 atoms): 1 s on one shared H100.", "rev-vdW-DF2 relaxation of a slab in our DFT code, 5 runs (120 atoms): 150 to 223 s each on 16 vCPUs (AMD EPYC, Intel Xeon).", "rev-vdW-DF2 single point on a slab in our DFT code, with a search for lower electronic states, 2 runs (120 atoms): 117 to 469 s each on 16 vCPUs (AMD EPYC).", "a search for a fragment's poses with the learned potential PET-MAD (167 atoms): 4,275 s on 16 vCPUs (Intel Xeon).", "a search for a step's saddles with the learned potential PET-MAD (167 atoms): 2,949 s on 16 vCPUs (AMD EPYC).", "rev-vdW-DF2 search for a saddle and its ends in our DFT code, with the learned potential PET-MAD choosing the steps (167 atoms): 2,494 s on 16 vCPUs (AMD EPYC).", "a run of our DFT code that needed more memory, 2 runs (120 to 167 atoms): 392 to 460 s each on 16 vCPUs (Intel Xeon).", "rev-vdW-DF2 single point on a slab in our DFT code, with a search for lower electronic states, 2 runs (120 to 167 atoms): 299 to 418 s each on 32 vCPUs (AMD EPYC).", "r²SCAN+rVV10 single point on a slab in our DFT code, with a search for lower electronic states, 2 runs (120 to 167 atoms): 321 to 722 s each on 16 vCPUs (AMD EPYC).", "optB88-vdW single point on a slab in our DFT code, with a search for lower electronic states, 2 runs (120 to 167 atoms): 171 to 576 s each on 16 vCPUs (AMD EPYC, Intel Xeon).", "RPBE single point on a slab in our DFT code, with a search for lower electronic states, 2 runs (120 to 167 atoms): 98 to 438 s each on 16 vCPUs (AMD EPYC, Intel Xeon).", "rev-vdW-DF2 force constants of an adsorbate by finite differences in our DFT code, 8 runs (167 atoms): 1,610 to 5,871 s each on 16 vCPUs (AMD EPYC, Intel Xeon)."]}